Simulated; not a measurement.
{"formula": "BaAuInAl2", "space_group": "I4mm", "property": "Mössbauer parameters", "of": {"nucleus": "197Au"}, "method": {"name": "r²SCAN", "program": "dft", "known_error": "Those of linear gold(I) were 11 to 38% too small, and those of square-planar gold(III) up to 1.9 mm/s off, most of all where the measured one is near zero."}, "notes": ["Spin–orbit coupling is left out, which can move the gradients at and beside Au and In. In our tests it moved some heavy elements' by next to nothing, and Bi's in Bi₂Se₃ by over half.", "The line was fitted to shifts from −1.47 to +2.45 mm/s, so one outside that range may be further off."], "values": {"sites": {"Au": {"isomer_shift_mm_per_s": null, "quadrupole_splitting_mm_per_s": 0.41, "Vzz_1e21_V_per_m2": 3.85, "asymmetry": 0, "Vzz_axis": "along c (towards a neighbouring In)"}}}, "structure": {"cell": {"a": 4.566, "c": 11.759}, "sites": [["Ba", "2a", 0, 0, 0], ["Au", "2a", 0, 0, 0.3652], ["In", "2a", 0, 0, 0.6128], ["Al", "4b", 0, 0.5, 0.2585]], "relaxed_in": "r²SCAN", "starting_structure": "a calculated one from the Open Quantum Materials Database"}, "ground_state": {"method": "r²SCAN", "program": "dft", "energy_above_hull_meV_per_atom": 41, "magnetic_order": "none"}, "notes_on_the_results": {"notes": ["The parameters are for atoms at rest. Velocities are for the γ ray of 77.3 keV. The splitting has the sign of eQVzz, for the ground level's tabulated quadrupole moment Q of +547 mb (Stone, IAEA, INDC(NDS)-0833, 2021).", "At Au the isomer shift comes out as +4.71 mm/s.", "By Löwdin's projections in the DFT code, Au's d orbitals hold 9.58 electrons, and dxy + dx²−y² − (dxz + dyz)/2 − dz² is −0.04, with z along the axis of Vzz. These counts move charge from anions to cations, so they compare only between sites with like neighbours, and to about 0.03 electron. A positive imbalance makes Vzz more positive, but uneven p orbitals, which aren't counted, often outweigh it.", "The isomer shift is against a source in Pt, from the density at the nucleus by a straight line that is fitted to the measured shifts of 12 sites. It misses those by nearly a fifth of their range, so the shift isn't given as a value."]}, "run_times": {"this_property": ["r²SCAN single point with electric field gradients (5 atoms, 3,888 k-points): 43 s on 4 vCPUs (Intel Xeon).", "r²SCAN single point with electric field gradients on a coarser k-mesh as a check (5 atoms, 1,600 k-points): 23 s on 4 vCPUs (Intel Xeon).", "r²SCAN single point (5 atoms, 864 k-points): 25 s on 4 vCPUs (Intel Xeon).", "Together these used 6.1 vCPU-minutes."]}}